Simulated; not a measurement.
{"material": "amorphous Hf₄₈Y₃₃Si₁₉ oxide", "family": "amorphous high-κ oxides", "design": {"base": "Hf", "second": "Y", "second_percent": 33, "third": "Si", "third_percent": 19, "fourth": null, "fourth_percent": 0, "nitrogen": 0}, "nominal_atomic_percent": {"Hf": 16.93, "O": 64.73, "Si": 6.7, "Y": 11.64}, "method": "One cell of this glass, which learned potentials quenched from the melt and DFT then relaxed. One cell's values scatter about the glass's. Springs kept the hot anions from pairing. So fast a quench leaves more disorder than a real glass has, and the composition may really crystallise or unmix. VASP then calculated the cells in r²SCAN+rVV10 at one k-point, without spin. A learned potential proposes how the ions follow a strain or a field, and directions in which it slides are pinned. That can leave one cell's modulus a fifth too high. The moduli are Voigt's averages, an upper bound. Neighbours are counted within 1.32 times the cation's usual distance to its three nearest anions, and their means are over the cations. The mean bond length averages each kind of bond's median. The formation energy is from the elements' crystals and molecules, with no correction. The electrons' responses are plain r²SCAN's. The spectrum is of independent electrons on a finer mesh, with the empty bands raised by HSE06's shift. Tauc's line is fitted where α is 30,000 to 200,000 per cm, and no gap is given where it ends well below the cells' lowest transitions. The index is at 633 nm, from ε∞ in a finite field, with that spectrum's dispersion.", "check_against_measurements": {"summary": "Against measurements on dense films and bulk glasses of oxides and oxynitrides, this method's mean error, and its root-mean-square error in a change, were: density 1% low and 5% (45 cases); Young's modulus 18% low and 21% (29 cases); index 1% high and 3% (34 cases); dielectric constant κ 3% low and 37% (76 cases); Tauc gap 13% low and 23% (31 cases, and 1 with no value). Over amorphous materials of all sorts, they were 1% high and 2% for 50 bond lengths, and 1% high and 13% for 53 coordination numbers. No formation energy or thermal conductivity was compared.", "properties": {"density": {"bar": "met", "least_change_taken_as_resolved": "12%"}, "Young's modulus": {"bar": "missed, with an error in a change of 21% (23% among films), against a bar of 11% and 64% for predicting no change", "least_change_taken_as_resolved": "26%"}, "refractive index": {"bar": "missed, with an error in a change of 4.1% among films, against a bar of 3.5% and 19% for predicting no change", "least_change_taken_as_resolved": "7%"}, "dielectric constant κ": {"bar": "missed, with an error in a change of 37% (45% among films), against a bar of 15% and 90% for predicting no change", "least_change_taken_as_resolved": "57%"}, "Tauc gap": {"bar": "missed, with an error in a change of 23%, against a bar of 9% and 39% for predicting no change", "least_change_taken_as_resolved": "26%"}, "mean bond length": {"bar": "missed, with an error in a change of 2.7% among films, against a bar of 2% and 22% for predicting no change", "least_change_taken_as_resolved": "4%"}, "mean coordination number": {"bar": "missed, with an error in a change of 13% (15% among films), against a bar of 10% and 69% for predicting no change", "least_change_taken_as_resolved": "17%"}}}, "atoms_in_the_cell": {"Hf": 17, "O": 66, "Si": 7, "Y": 12}, "density_g_per_cm3": 6.825, "youngs_modulus_gpa": 129.565, "mean_coordination": 5.944, "mean_bond_length_angstrom": 2.127, "formation_energy_ev_per_atom": -3.64, "static_dielectric_constant": 15.857, "refractive_index": 1.958, "tauc_gap_ev": 5.648, "bulk_modulus_gpa": 113.841, "shear_modulus_gpa": 49.44, "electronic_dielectric_constant": 3.736, "hse06_gap_between_levels_at_gamma_ev": 5.653, "failures": [], "structure_from_the_learned_potential": {"cubic_cell_side_angstrom": 10.911, "positions_angstrom": {"Hf": [[0.85, 7.793, 10.641], [8.429, 7.686, 10.248], [7.919, 2.47, 6.608], [9.11, 4.794, 9.097], [2.674, 9.977, 1.508], [4.952, 0.189, 6.377], [5.449, 3.219, 8.981], [10.382, 9.602, 8.234], [3.061, 1.156, 3.786], [5.801, 8.293, 1.169], [4.452, 7.224, 9.415], [7.385, 7.515, 7.056], [2.568, 4.402, 10.288], [1.387, 6.472, 7.535], [0.565, 3.531, 7.157], [5.29, 5.111, 1.086], [10.356, 5.743, 5.215]], "O": [[8.495, 8.798, 8.353], [4.958, 4.608, 7.204], [8.93, 1.104, 10.394], [8.959, 1.133, 7.744], [4.408, 5.158, 9.79], [5.834, 2.151, 6.975], [10.308, 3.005, 8.834], [1.659, 2.411, 2.724], [1.61, 1.808, 7.447], [7.623, 3.655, 8.198], [9.635, 9.975, 6.33], [5.024, 1.386, 4.608], [9.811, 3.299, 5.875], [10.391, 5.37, 7.504], [2.107, 0.927, 0.585], [2.266, 6.997, 3.534], [9.492, 9.64, 3.307], [7.309, 9.286, 0.054], [4.915, 9.659, 5.037], [1.302, 4.898, 5.847], [0.559, 7.979, 8.55], [5.804, 8.079, 8.273], [7.897, 0.767, 5.153], [4.639, 8.965, 10.484], [0.525, 7.372, 5.929], [4.188, 10.8, 8.197], [1.71, 4.599, 8.449], [3.456, 6.818, 7.368], [3.055, 3.018, 4.626], [6.099, 3.905, 2.654], [7.871, 6.34, 8.727], [6.124, 1.498, 9.771], [5.997, 6.747, 10.79], [8.867, 4.082, 0.022], [1.045, 3.329, 0.316], [5.766, 6.869, 5.94], [3.497, 2.725, 9.537], [7.257, 3.59, 4.962], [6.524, 8.918, 2.921], [6.831, 10.534, 7.162], [10.031, 9.035, 10.414], [3.947, 8.575, 2.034], [5.578, 6.587, 2.433], [1.893, 10.4, 3.345], [0.895, 6.212, 1.354], [3.381, 4.655, 1.373], [4.172, 0.381, 2.298], [0.965, 8.64, 1.742], [3.965, 5.551, 4.96], [0.016, 4.503, 3.533], [10.553, 7.153, 3.528], [7.572, 8.901, 5.442], [6.2, 3.843, 10.769], [8.492, 7.252, 1.329], [8.589, 3.091, 2.656], [0.523, 0.943, 5.121], [8.279, 5.483, 3.357], [7.518, 0.599, 1.826], [2.973, 0.462, 5.741], [0.118, 0.421, 9.155], [10.079, 6.346, 10.259], [10.592, 1.31, 1.684], [2.37, 6.656, 9.879], [2.0, 9.474, 10.477], [8.637, 6.581, 5.732], [1.157, 10.108, 7.027]], "Si": [[9.778, 1.477, 9.102], [4.516, 5.963, 6.448], [8.055, 10.317, 6.062], [7.534, 4.06, 3.423], [1.001, 7.251, 2.598], [1.087, 2.002, 1.232], [1.499, 0.613, 6.361]], "Y": [[2.454, 0.601, 9.327], [6.235, 0.067, 3.386], [2.284, 4.637, 3.499], [9.727, 5.297, 1.551], [9.26, 10.412, 1.235], [10.364, 2.344, 3.754], [5.037, 3.454, 5.262], [7.538, 2.347, 0.59], [8.24, 7.744, 3.574], [4.483, 7.74, 4.023], [6.157, 10.27, 9.288], [0.216, 9.426, 4.657]]}}, "structure_relaxed_by_dft": {"cubic_cell_side_angstrom": 10.921, "positions_angstrom": {"Hf": [[0.855, 7.794, 10.65], [8.452, 7.692, 10.248], [7.918, 2.479, 6.617], [9.128, 4.801, 9.101], [2.679, 9.978, 1.508], [4.96, 0.203, 6.389], [5.453, 3.245, 8.99], [10.409, 9.602, 8.244], [3.066, 1.159, 3.791], [5.811, 8.299, 1.171], [4.439, 7.243, 9.434], [7.391, 7.528, 7.066], [2.575, 4.416, 10.289], [1.376, 6.469, 7.519], [0.568, 3.528, 7.156], [5.287, 5.111, 1.095], [10.336, 5.725, 5.212]], "O": [[8.508, 8.805, 8.36], [4.98, 4.627, 7.211], [8.933, 1.086, 10.381], [8.975, 1.136, 7.734], [4.414, 5.155, 9.778], [5.833, 2.164, 6.976], [10.317, 3.005, 8.835], [1.671, 2.403, 2.72], [1.614, 1.81, 7.465], [7.636, 3.66, 8.213], [9.659, 9.984, 6.345], [5.028, 1.396, 4.607], [9.816, 3.321, 5.88], [10.399, 5.372, 7.51], [2.101, 0.912, 0.587], [2.256, 7.013, 3.541], [9.5, 9.646, 3.313], [7.327, 9.282, 0.057], [4.928, 9.686, 5.036], [1.286, 4.907, 5.846], [0.573, 7.974, 8.561], [5.808, 8.073, 8.29], [7.916, 0.777, 5.169], [4.655, 8.995, 10.497], [0.497, 7.375, 5.93], [4.206, 10.815, 8.212], [1.699, 4.602, 8.454], [3.451, 6.823, 7.376], [3.046, 3.021, 4.648], [6.087, 3.939, 2.692], [7.875, 6.345, 8.74], [6.142, 1.51, 9.762], [5.954, 6.744, 10.807], [8.873, 4.088, 0.018], [1.055, 3.329, 0.303], [5.772, 6.893, 5.942], [3.503, 2.73, 9.549], [7.265, 3.596, 4.978], [6.519, 8.926, 2.935], [6.841, 10.55, 7.167], [10.054, 9.039, 10.416], [3.957, 8.579, 2.032], [5.595, 6.598, 2.44], [1.9, 10.407, 3.356], [0.882, 6.227, 1.348], [3.377, 4.667, 1.37], [4.172, 0.377, 2.293], [0.964, 8.655, 1.745], [3.962, 5.563, 4.969], [0.015, 4.492, 3.528], [10.548, 7.148, 3.524], [7.596, 8.911, 5.459], [6.202, 3.846, 10.79], [8.477, 7.237, 1.32], [8.58, 3.09, 2.66], [0.531, 0.959, 5.138], [8.308, 5.484, 3.385], [7.523, 0.591, 1.815], [2.983, 0.473, 5.753], [0.128, 0.417, 9.156], [10.091, 6.35, 10.259], [10.592, 1.326, 1.678], [2.381, 6.652, 9.91], [2.014, 9.464, 10.488], [8.63, 6.576, 5.753], [1.171, 10.11, 7.04]], "Si": [[9.795, 1.471, 9.097], [4.523, 5.981, 6.455], [8.077, 10.334, 6.078], [7.54, 4.067, 3.438], [0.989, 7.262, 2.6], [1.091, 2.003, 1.228], [1.509, 0.612, 6.374]], "Y": [[2.475, 0.603, 9.337], [6.25, 0.075, 3.393], [2.279, 4.644, 3.509], [9.735, 5.296, 1.551], [9.27, 10.417, 1.233], [10.365, 2.338, 3.756], [5.041, 3.471, 5.254], [7.555, 2.343, 0.571], [8.233, 7.748, 3.581], [4.495, 7.761, 4.024], [6.176, 10.288, 9.304], [0.216, 9.422, 4.668]]}}, "run_times": ["melt and quench on the learned potential PET-MAD-S 1.6 (with VASP's single points, to correct its pressure), 6 runs (97 to 102 atoms): 5,770 to 8,159 s each on 4 vCPUs (AMD EPYC, Intel Xeon).", "r²SCAN+rVV10 relaxation in VASP, 6 runs (97 to 102 atoms): 329 to 1,253 s each on 16 vCPUs (AMD EPYC, Intel Xeon).", "r²SCAN response to a field in VASP, 4 runs (99 to 102 atoms): 1,297 to 1,896 s each on 16 vCPUs (AMD EPYC).", "r²SCAN+rVV10 force constants in VASP, 4 runs (99 to 102 atoms): 347 to 1,734 s each on 16 vCPUs (AMD EPYC, Intel Xeon).", "r²SCAN+rVV10 elastic constants in VASP, 6 runs (97 to 102 atoms): 795 to 1,240 s each on 16 vCPUs (AMD EPYC, Intel Xeon).", "HSE06 levels in VASP, 4 runs (99 to 102 atoms): 286 to 381 s each on 16 vCPUs (AMD EPYC).", "r²SCAN optical spectrum in VASP, 4 runs (99 to 102 atoms): 429 to 1,627 s each on 16 vCPUs (AMD EPYC, Intel Xeon)."]}